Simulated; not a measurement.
{"formula": "EuPd2Si2", "space_group": "I4/mmm", "property": "altermagnetism and spin splitting", "method": {"name": "r²SCAN", "program": "dft", "known_error": "Its classing of a given order agreed with a second analysis for all 137 antiferromagnets in our tests, so it is as sure as the calculated order and structure."}, "notes": ["The remaining notes are on the crystal's structure and ground state.", "r²SCAN puts Eu's filled 4f levels too high, which narrows the gap of a compound of divalent Eu or closes it, and its volume can be 5% too small. It also binds trivalent Eu too weakly, by about 0.6 eV for each Eu atom beyond its usual error, in our test against measurement.", "r²SCAN can choose the wrong magnetic order in a metal."], "caution": "The crystal's structure or ground state is in some doubt; see the notes after the results.", "values": {"is_altermagnet": false, "largest_spin_moment_within_a_sphere_μB": 6.72}, "structure": {"cell": {"a": 4.231, "c": 9.941}, "sites": [["Eu", "2a", 0, 0, 0], ["Pd", "4d", 0, 0.5, 0.25], ["Si", "4e", 0, 0, 0.3781]], "relaxed_in": "r²SCAN", "starting_structure": "a calculated one from the Materials Project"}, "ground_state": {"method": "r²SCAN", "program": "dft", "energy_above_hull_meV_per_atom": 0, "magnetic_order": "antiferromagnetic"}, "notes_on_the_results": {"notes": ["In the calculated order, spins are opposed in all of the Eu–Eu pairs at 4.23 Å and in half at 5.80 Å. The real crystal's pattern can be another.", "It isn't an altermagnet, since a translation takes one spin's atoms to the other's, which makes the two spins' bands the same at every k-point. None of the orders that were searched is one.", "The remaining notes are on the crystal's structure and ground state.", "Learned potentials relaxed some other structures of this formula and put them higher, and DFT didn't calculate them, so one may still be lower."]}}